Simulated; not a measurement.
{"formula": "Zr2ON2", "space_group": "P1", "property": "surface energy and band edges", "of": {"face": "(0 0 1)", "terminations": ["Zr, with ON2 at 0.11 Å beneath it as cut", "ZrN2, with ZrN at 0.17 Å, Zr at 0.29 Å, O at 0.39 Å and ZrO at 0.49 Å beneath it as cut"]}, "method": {"name": "r²SCAN on a slab", "program": "dft"}, "notes": ["The cut breaks 11.0 Zr–N (2.11 to 2.25 Å) and 5.5 Zr–O (2.23 to 2.32 Å) bonds per nm², for the two new faces together.", "The slab's two sides differ, so its energy and stress are their means, and any pair of numbers is in the order of the terminations.", "The slab is bare and stoichiometric. A learned potential (PET-OMat) chose its cut.", "The remaining notes are on the crystal's structure and ground state.", "The gap in r²SCAN is typically 20 to 30% too narrow, by our tests."], "caution": "Some of these results are doubtful; see the notes after them.", "values": {"mean_surface_energy_J_per_m2": null, "ionisation_energy_eV": null, "electron_affinity_eV": null}, "structure": {"cell": {"a": 8.772, "b": 8.777, "c": 8.796, "alpha": 109.43, "beta": 109.42, "gamma": 109.43}, "sites": [["Zr", "1a", 0, 0, 0], ["Zr", "1a", 0.0034, 0.5009, 0.4927], ["Zr", "1a", 0.0417, 0.7843, 0.3204], ["Zr", "1a", 0.2204, 0.7494, 0.0427], ["Zr", "1a", 0.2468, 0.0384, 0.7793], ["Zr", "1a", 0.255, 0.5306, 0.274], ["Zr", "1a", 0.2833, 0.3145, 0.5337], ["Zr", "1a", 0.4686, 0.2919, 0.2493], ["Zr", "1a", 0.5011, 0.0689, 0.5691], ["Zr", "1a", 0.5083, 0.5642, 0.0707], ["Zr", "1a", 0.5472, 0.7828, 0.8189], ["Zr", "1a", 0.7258, 0.2554, 0.0321], ["Zr", "1a", 0.7561, 0.5425, 0.7958], ["Zr", "1a", 0.7682, 0.0334, 0.2855], ["Zr", "1a", 0.7939, 0.8163, 0.5347], ["Zr", "1a", 0.9738, 0.2852, 0.7532], ["O", "1a", 0.2691, 0.9977, 0.0209], ["O", "1a", 0.2881, 0.5862, 0.5601], ["O", "1a", 0.4779, 0.9811, 0.7651], ["O", "1a", 0.4828, 0.814, 0.0487], ["O", "1a", 0.5336, 0.2929, 0.51], ["O", "1a", 0.7093, 0.0237, 0.5082], ["O", "1a", 0.7205, 0.2746, 0.3046], ["O", "1a", 0.9924, 0.5461, 0.7497], ["N", "1a", 0.0186, 0.7618, 0.5628], ["N", "1a", 0.0258, 0.2645, 0.5219], ["N", "1a", 0.0286, 0.0806, 0.7959], ["N", "1a", 0.2144, 0.2612, 0.255], ["N", "1a", 0.222, 0.4937, 0.0114], ["N", "1a", 0.2513, 0.0718, 0.5507], ["N", "1a", 0.3071, 0.8094, 0.3191], ["N", "1a", 0.4964, 0.303, 0.0142], ["N", "1a", 0.5145, 0.5245, 0.8152], ["N", "1a", 0.528, 0.5654, 0.3303], ["N", "1a", 0.7394, 0.7598, 0.7379], ["N", "1a", 0.7636, 0.3014, 0.8239], ["N", "1a", 0.7889, 0.7995, 0.2727], ["N", "1a", 0.7944, 0.0447, 0.0563], ["N", "1a", 0.9824, 0.4986, 0.2432], ["N", "1a", 0.984, 0.7709, 0.0531]], "relaxed_in": "r²SCAN", "starting_structure": "a calculated one from the Materials Project", "slab": {"atoms": 120, "thickness_A": 21.6, "surface_cell": {"a": 8.77, "b": 8.78, "gamma": 109.4}}}, "ground_state": {"method": "r²SCAN", "program": "dft", "energy_above_hull_meV_per_atom": 0, "magnetic_order": "none"}, "notes_on_the_results": {"notes": ["As cut, the slab has an electric field inside, from a polar cut or from charge that passes between its sides, and it wasn't relaxed. Another termination of this face needn't have one. Such a field tilts a slab's levels, and makes its energy depend on its thickness. So its figures are unreliable, and none is given as a value."], "on_the_method": {"known_error": "None applies, since it gives no value."}}, "run_times": {"this_property": ["The learned potential PET-OMat, first guess at the structure, which DFT may not use (40 atoms): 12 s on 4 vCPUs (AMD EPYC).", "The learned potential PET-OMat, screening and relaxations of candidate slabs, 7 runs: from 86 s (at most 128 atoms, 1 face) to 6.5 min (at most 128 atoms, 12 faces) on 16 vCPUs, summing to 19 min.", "r²SCAN single point, 27 runs: from 10 s (40 atoms, 36 k-points) to 13 min (120 atoms, 49 k-points, cell with vacuum) on 16 vCPUs, summing to 97 min.", "r²SCAN single point with band energies, 2 runs (40 atoms, bands at 1 k-point): 14 s (18 k-points) and 23 s (3×3×3 k-mesh) on 16 vCPUs (Intel Xeon).", "HSE06 single point with band energies (40 atoms, 3×3×3 k-mesh, bands at 2 k-points): 69 s on 32 vCPUs (AMD EPYC).", "Together these used 32 vCPU-hours.", "These runs were for 10 cuts of its faces together."]}}